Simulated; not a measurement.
{"formula": "Mg2Zn15Al2", "space_group": "R-3m", "property": "orbital make-up of the electronic states", "method": {"name": "r²SCAN, with Löwdin's projections of the states", "program": "our DFT code", "known_error": "In our tests on 61 crystals, our DFT code and VASP agreed within 0.05 eV on a centre and 1 point on a share nine times in ten, but another choice of orbitals often changes a share by 10 to 60% of itself, and typically moves a centre by 0.1 eV, or by 0.3 for an early metal's d and 0.7 for a metal's p."}, "notes": ["Our DFT code projects the states on free atoms' orbitals, made orthogonal by Löwdin's method, and our own script averages over energy, so counts and shares are approximate.", "A shell's centre is the mean energy of the middle 80% of its filled states, over all its element's atoms, and its marks are the means around their 10% and 90% points. Its count includes its share of the bonds, so a formally empty shell has one too.", "In our tests against measurement (in arXiv:1505.05245 and arXiv:2007.11150), r²SCAN put the d states of Zn and Cd 1.6 to 3.2 eV too high.", "Energies are from the Fermi level, and states are counted down to −17 eV. A shell may have gaps between its marks, so its centre is a mean and needn't be a level. Weight in a distant band can pull a mark far out, and the centre too.", "Densities of states are of both spins, and are converged to about 5%, except beside narrow peaks and in dips. Those at the Fermi level are averaged over about 0.1 eV, so beside a steep edge they take in its tail."], "caution": "Some of these results are doubtful; see the notes after them.", "structure": {"cell": {"a": 8.81, "c": 13.121}, "sites": [["Mg", "6c", 0, 0, 0.3665], ["Zn", "9d", 0.5, 0, 0.5], ["Zn", "18f", 0.3139, 0, 0], ["Zn", "18h", 0.1647, 0.8353, 0.4907], ["Al", "6c", 0, 0, 0.0991]], "relaxed_in": "r²SCAN", "starting_structure": "a calculated one from the Alexandria database"}, "values": {"filled_shells": {"Zn 3d": {"electrons_per_atom": 10.0, "centre_eV": -8.02, "lower_mark_eV": -8.7, "upper_mark_eV": -7.4}, "Al 3p": {"electrons_per_atom": 3.3, "centre_eV": -3.92, "lower_mark_eV": -8.7, "upper_mark_eV": -0.8}}, "states_at_the_fermi_level_per_eV_per_atom": 0.26, "mean_states_per_eV_per_atom_in_ranges_from_the_fermi_level": {"−1.5 to 0 eV": 0.27, "−0.3 to 0 eV": 0.27, "0 to 0.3 eV": 0.21, "0 to 1.5 eV": 0.25}, "shares_at_the_fermi_level_percent": {"Al 3p": 12, "Zn 3d": 2, "the rest": 85}, "states_at_the_fermi_level_per_eV_per_atom_of_its_element": {"Zn 3d": 0.008, "Al 3p": 0.3}}, "ground_state": {"method": "r²SCAN", "program": "our DFT code", "energy_above_hull_meV_per_atom": 42, "magnetic_order": "none"}, "notes_on_the_results": {"notes": ["Within 1.5 eV of the Fermi level the density of states, per eV and atom and averaged over about 0.1 eV, is highest (0.33) at +1.15 eV. Within 1.5 eV of the Fermi level it is lowest (0.19) at −1.40 eV.", "The rest of the states lies in shells that aren't named, such as most elements' outer s, or in no orbital, as between the atoms. At the Fermi level it is so large that the named shells are a poor description. Most metals' empty p shells aren't projected on, so their neighbours' counts and shares take in part of that weight."]}, "run_times": {"this_property": ["Our DFT code, r²SCAN single point with density of states (19 atoms, 6×6×6 k-mesh, 10×10×10 k-mesh for the density of states): 39 s on 16 vCPUs (AMD EPYC)."]}}